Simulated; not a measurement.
{"formula": "Ru4PtGa5", "space_group": "P4/mmm", "property": "Mössbauer parameters", "of": {"nucleus": "99Ru"}, "method": {"name": "r²SCAN", "program": "dft", "known_error": "In our tests its isomer shifts missed 11 measured ones by 0.06 mm/s on average, of a range of 1.9."}, "notes": ["The parameters are for atoms at rest. Velocities are for the γ ray of 89.4 keV. The coupling is eQVzz, for the excited level's tabulated quadrupole moment Q of +231 mb (Stone, IAEA, INDC(NDS)-0833, 2021). A site's number counts its element's sites in the structure's order.", "The hyperfine field rests on the calculated magnetic order, leaves out its orbital and dipolar parts, which can be as large, and isn't given as a value. In our tests on two oxides, with parallel spins, it was 0.9 and 2.9 times the measured one.", "The isomer shift is against Ru metal, from the density at the nucleus by a straight line that is fitted to the measured shifts of 11 sites. Four of those are complex ions, which we calculated in salts of our own choice. We haven't compared this nucleus's calculated couplings with measured ones.", "Spin–orbit coupling is left out, which can move the gradients at and beside Pt. In our tests it moved some heavy elements' by next to nothing, and Bi's in Bi₂Se₃ by over half.", "The gradients are those of the magnetic state, whose order, uneven filling of the orbitals or slight distortion can give a site a gradient or an asymmetry that the structure's symmetry forbids."], "caution": "The crystal's structure or ground state is in some doubt; see the notes after the results.", "structure": {"cell": {"a": 3.027, "c": 14.947}, "sites": [["Ru", "2g", 0, 0, 0.2003], ["Ru", "2g", 0, 0, 0.4006], ["Pt", "1a", 0, 0, 0], ["Ga", "1d", 0.5, 0.5, 0.5], ["Ga", "2h", 0.5, 0.5, 0.109], ["Ga", "2h", 0.5, 0.5, 0.3027]], "relaxed_in": "r²SCAN", "starting_structure": "a calculated one from the Alexandria database"}, "values": {"sites": {"Ru1": {"isomer_shift_mm_per_s": -0.61, "quadrupole_coupling_mm_per_s": 0.2, "Vzz_1e21_V_per_m2": 2.53, "asymmetry": 0, "Vzz_axis": "along c", "contact_hyperfine_field_T": null}, "Ru2": {"isomer_shift_mm_per_s": -0.6, "quadrupole_coupling_mm_per_s": -0.07, "Vzz_1e21_V_per_m2": -0.94, "asymmetry": 0, "Vzz_axis": "along c", "contact_hyperfine_field_T": null}}, "mean_isomer_shift_mm_per_s": -0.6}, "ground_state": {"method": "r²SCAN", "program": "dft", "energy_above_hull_meV_per_atom": 37, "magnetic_order": "ferromagnetic", "kind_of_order_is_decided_in_this_method": false}, "notes_on_the_results": {"notes": ["At Ru1 the calculation gives a contact hyperfine field of −0.9 T, counted as positive along the crystal's net spin moment.", "At Ru2, a coarser mesh of k-points changes the quadrupole coupling by 0.01 mm/s.", "At Ru2 the calculation gives a contact hyperfine field of −3.5 T, counted as positive along the crystal's net spin moment.", "By Löwdin's projections, Ru1's d orbitals hold 7.58 electrons, and dxy + dx²−y² − (dxz + dyz)/2 − dz² is 0.00, with z along the axis of Vzz; Ru2's d orbitals hold 7.53 electrons, and dxy + dx²−y² − (dxz + dyz)/2 − dz² is 0.00, with z along the axis of Vzz. These counts move charge from anions to cations, so they compare only between sites with like neighbours, and to about 0.03 electron. A positive imbalance makes Vzz more positive, but uneven p orbitals, which aren't counted, often outweigh it.", "The remaining notes are on the crystal's structure and ground state.", "The magnetic order is undecided, since the lowest states are too close to rank with confidence. DFT often gives a metal weak moments that the real one lacks, so this one's may not be real."]}, "run_times": {"this_property": ["r²SCAN single point with electric field gradients, 2 runs (10 atoms, spin-polarised): 52 s (1,350 k-points) and 81 s (2,888 k-points) on 16 vCPUs (AMD EPYC).", "r²SCAN single point (10 atoms, 676 k-points, spin-polarised): 33 s on 16 vCPUs (AMD EPYC).", "Together these used 44 vCPU-minutes."]}}